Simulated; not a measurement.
{"formula": "K3Mn2SnBr9", "space_group": "P-3m1", "property": "Bader charges", "method": {"name": "r²SCAN+U+rVV10 (U = 1.7 eV on Mn), with Bader's analysis of the density", "program": "our DFT code", "known_error": "In our tests on over 100 crystals, our DFT code's and VASP's mean charges of an element differed by 0.01 e in the median, and by about 0.3 e at most, in perchlorates, where our DFT code's match a calculation with all the electrons."}, "notes": ["A Bader charge is not an oxidation state: in a salt it's usually smaller, and in an alloy it also counts how the atoms share the space.", "Our own script averages the atoms' charges, and gives any maximum of the density on a bond between two like atoms of a non-metal or metalloid to those atoms.", "The values leave out spin–orbit coupling.", "The remaining notes are on the crystal's structure and ground state.", "In our tests on five chlorides and bromides, the gap in r²SCAN with a U was up to 1.5 eV too narrow.", "r²SCAN+U+rVV10 can choose the wrong magnetic order, or give one to a crystal that really has none."], "caution": "The crystal's structure or ground state is in some doubt; see the notes after the results.", "values": {"mean_charges_e": {"K": 0.9, "Mn": 1.35, "Sn": 1.23, "Br": -0.74}, "mean_basin_volumes_Å3": {"K": 25.6, "Mn": 11.9, "Sn": 21.6, "Br": 40.1}}, "structure": {"cell": {"a": 7.64, "c": 9.656}, "sites": [["K", "1a", 0, 0, 0], ["K", "2d", "1/3", "2/3", 0.2915], ["Mn", "2d", "1/3", "2/3", 0.841], ["Sn", "1b", 0, 0, 0.5], ["Br", "3e", 0.5, 0, 0], ["Br", "6i", 0.1705, 0.8295, 0.6854]], "relaxed_in": "r²SCAN+U+rVV10 (U = 1.7 eV on Mn)", "starting_structure": "a calculated one from the Alexandria database"}, "ground_state": {"method": "r²SCAN+U+rVV10", "program": "our DFT code", "energy_above_hull_meV_per_atom": 79, "magnetic_order": "antiferromagnetic"}, "notes_on_the_results": {"notes": ["The remaining notes are on the crystal's structure and ground state.", "In rougher runs, whose k-points may differ, another magnetic order lies only 2.3 meV per Mn above the one that is given, and has a gap in r²SCAN+U+rVV10 that is about 0.4 eV narrower."]}, "run_times": {"this_property": ["Our DFT code, r²SCAN+U+rVV10 single point with Bader charges (15 atoms, 100 k-points, spin-polarised): 43 s on 16 vCPUs (Intel Xeon)."]}}